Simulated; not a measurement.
{"formula": "Ba2LaTeO6", "space_group": "I4/m", "property": "band gap", "method": {"name": "HSE06, without phonons or spin–orbit coupling", "program": "dft", "known_error": "In our tests HSE06 left no gap in two magnets that are measured to have one of about 1 eV or more."}, "notes": ["The calculation keeps the crystal's symmetry, so it could miss a gap that needs orbitals or charges to order, or atoms to pair.", "The remaining notes are on the crystal's structure and ground state.", "Without a U, r²SCAN can turn an insulating oxide or halide with moments into a metal.", "r²SCAN can give a metal moments that are too large, or that the real one lacks, and can choose the wrong order."], "caution": "Some of these results are doubtful; see the notes after them.", "structure": {"cell": {"a": 6.147, "c": 8.845}, "sites": [["Ba", "4d", 0, 0.5, 0.25], ["La", "2a", 0, 0, 0], ["Te", "2b", 0, 0, 0.5], ["O", "4e", 0, 0, 0.266], ["O", "8h", 0.2156, 0.3206, 0]], "relaxed_in": "r²SCAN", "starting_structure": "a calculated one from the Open Quantum Materials Database"}, "values": {"band_gap_eV": 0.0, "sizes_of_the_largest_moments_within_atomic_spheres_μB": {"Te": 0.15, "O": 0.12}}, "ground_state": {"method": "r²SCAN", "program": "dft", "energy_above_hull_meV_per_atom": 139, "band_gap_eV": 0.0, "band_gap_with_spin_orbit_eV": 0.0, "magnetic_order": "ferromagnetic", "kind_of_order_is_decided_in_this_method": false}, "notes_on_the_results": {"notes": ["The bands touch, cross or nearly do, so any gap is under 0.05 eV.", "The band edges aren't followed once the gap has closed, so how far the bands overlap or have crossed is unknown.", "It isn't counted as a half-metal in HSE06: the majority spin has a gap of 2.34 eV, but the Fermi level lies at or beyond its lower edge.", "HSE06's run for the gap ends with other moments than the ground state's: the net moment per formula unit goes from 0.51 to 1.00 μB.", "The remaining notes are on the crystal's structure and ground state.", "The magnetic order is undecided, since no order with opposed spins was tried.", "By the formula's charges, its Te has a partly filled s shell, so in the real crystal those ions may split into two valences, and have no moments. In our tests the lowest forms of BaBiO₃, SrBiO₃ and BiO₂ had two Bi sites and no moments."]}, "run_times": {"this_property": ["HSE06 single point with band energies (10 atoms, 5×5×5 k-mesh, bands at 5 k-points, spin-polarised): 26 s on 16 vCPUs (AMD EPYC)."]}}